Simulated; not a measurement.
{"material": "amorphous La₀.₇Sc₀.₃O₁.₀₉N₀.₂₇ on 4H-SiC", "family": "amorphous insulators on GaN and silicon carbide", "design": {"channel": "4H-SiC", "host": "La", "guest": "Sc", "share": 0.3, "nitrogen": 0.2}, "what": "one periodic stack of amorphous La₀.₇Sc₀.₃O₁.₀₉N₀.₂₇ and 4H-SiC(0001), with two interfaces", "formula": "La27Sc12C120H24N13O51Si120", "method": "Quenched from the melt with the learned potential PET-MAD, and partly relaxed in r²SCAN with the channel's inner planes held. The barriers use this stack's line-up, HSE06 edges for the channel, and dielectric-dependent PBE0 edges for the vibrating glass. The channel is two mirrored halves, whose backs are capped with hydrogen and face each other across a gap.", "check_against_measurements": {"summary": "Barriers for holes were compared with 18 photoemission values from three groups, mostly of simple oxides on GaN. A change of insulator within one group's values was 0.63 eV off, against 1.03 eV for predicting no change, but among the metal oxides alone it was hardly better than predicting no change. Barriers for electrons failed the same check (1.6 eV off, no better than no change), and oxynitrides, the interface's own dipole and the other properties are unchecked.", "properties": {"barrier for holes": {"bar": "missed, with an error in a change of 0.63 eV, where 0.5 was allowed and predicting no change gives 1.03", "least_change_taken_as_resolved": "0.65 eV"}}, "failed": {"barrier for electrons": "an error in a change of 1.63 eV, against a bar of 0.50 and 1.60 for predicting no change"}}, "known_limit": "Against 12 measured cases on GaN and SiC, ten of this method's conduction edges were within about 0.8 eV, as often high as low. MgO's was about 3 eV too low, and that of an oxide of Al and Ti 1.5 eV too high. So a change in the barrier for electrons between insulators was no better than predicting none.", "caveats": ["By our own rule, a cell is partly crystallised if its cations' strongest Bragg peak is over half a perfect crystal's. Glassy ones have 0.15 to 0.4 of it, and some lie between.", "The hybrid's gaps of these glasses can miss those of real films by about 2 eV either way. Silica's is 9.9 eV against a measured 8.9 (Afanas'ev and Stesmans, 2000), and MgO's barriers on GaN are 2.3 eV for holes and 0.1 for electrons, against a measured 1.2 and 2.8 (Supardan and colleagues, 2019)."], "quench_ps": 13.8, "partly_crystallised": false, "strongest_bragg_peak_of_the_cations": 0.315, "barriers_ev": {"electrons": -0.3, "holes": 0.967}, "r2scan_gap_at_one_k_point_ev": 1.108, "largest_force_left_ev_angstrom": 0.041, "structure_from_learned_potential": {"lattice_angstrom": [[9.228, 5.328, 0.0], [-9.228, 5.328, 0.0], [0.0, 0.0, 47.387]], "sites_fractional": [["Si", 0.9934, 0.4925, 0.5833], ["Si", 0.1687, 0.8336, 0.5791], ["Si", 0.9991, 0.9983, 0.5699], ["Si", 0.1677, 0.3396, 0.5802], ["Si", 0.3331, 0.6671, 0.5707], ["Si", 0.33, 0.1638, 0.5813], ["Si", 0.5028, 0.5017, 0.5773], ["Si", 0.668, 0.8349, 0.578], ["Si", 0.5004, 0.0024, 0.5805], ["Si", 0.6625, 0.3351, 0.58], ["Si", 0.8296, 0.6677, 0.5796], ["Si", 0.837, 0.1671, 0.5787], ["C", 0.1627, 0.6628, 0.5664], ["C", 0.3334, 0.0002, 0.5658], ["C", 0.1662, 0.1687, 0.5655], ["C", 0.335, 0.501, 0.5645], ["C", 0.5006, 0.8359, 0.5652], ["C", 0.4958, 0.331, 0.5653], ["C", 0.6671, 0.6689, 0.5643], ["C", 0.8321, 0.9996, 0.5636], ["C", 0.6677, 0.168, 0.5665], ["C", 0.8322, 0.5009, 0.5668], ["C", 0.0004, 0.8303, 0.5649], ["C", 0.0005, 0.335, 0.5656], ["Si", 0.1647, 0.6653, 0.5252], ["Si", 0.334, 0.0009, 0.5259], ["Si", 0.1673, 0.1678, 0.525], ["Si", 0.3333, 0.4994, 0.5244], ["Si", 0.5004, 0.8345, 0.5246], ["Si", 0.4996, 0.3323, 0.5256], ["Si", 0.667, 0.6666, 0.525], ["Si", 0.8329, 0.0003, 0.524], ["Si", 0.6668, 0.1678, 0.5261], ["Si", 0.8328, 0.4993, 0.5264], ["Si", 0.0, 0.8322, 0.5246], ["Si", 0.9996, 0.3341, 0.526], ["C", 0.1667, 0.5, 0.512], ["C", 0.3333, 0.8333, 0.512], ["C", 0.1667, 1.0, 0.512], ["C", 0.3333, 0.3333, 0.512], ["C", 0.5, 0.6667, 0.512], ["C", 0.5, 0.1667, 0.512], ["C", 0.6667, 0.5, 0.512], ["C", 0.8333, 0.8333, 0.512], ["C", 0.6667, 1.0, 0.512], ["C", 0.8333, 0.3333, 0.512], ["C", 0.0, 0.6667, 0.512], ["C", 0.0, 0.1667, 0.512], ["Si", 0.1667, 0.5, 0.472], ["Si", 0.3333, 0.8333, 0.472], ["Si", 0.1667, 1.0, 0.472], ["Si", 0.3333, 0.3333, 0.472], ["Si", 0.5, 0.6667, 0.472], ["Si", 0.5, 0.1667, 0.472], ["Si", 0.6667, 0.5, 0.472], ["Si", 0.8333, 0.8333, 0.472], ["Si", 0.6667, 1.0, 0.472], ["Si", 0.8333, 0.3333, 0.472], ["Si", 0.0, 0.6667, 0.472], ["Si", 0.0, 0.1667, 0.472], ["C", 0.1667, 0.6667, 0.4587], ["C", 0.3333, 0.0, 0.4587], ["C", 0.1667, 0.1667, 0.4587], ["C", 0.3333, 0.5, 0.4587], ["C", 0.5, 0.8333, 0.4587], ["C", 0.5, 0.3333, 0.4587], ["C", 0.6667, 0.6667, 0.4587], ["C", 0.8333, 0.0, 0.4587], ["C", 0.6667, 0.1667, 0.4587], ["C", 0.8333, 0.5, 0.4587], ["C", 0.0, 0.8333, 0.4587], ["C", 0.0, 0.3333, 0.4587], ["Si", 0.1667, 0.6667, 0.4189], ["Si", 0.3333, 0.0, 0.4189], ["Si", 0.1667, 0.1667, 0.4189], ["Si", 0.3333, 0.5, 0.4189], ["Si", 0.5, 0.8333, 0.4189], ["Si", 0.5, 0.3333, 0.4189], ["Si", 0.6667, 0.6667, 0.4189], ["Si", 0.8333, 0.0, 0.4189], ["Si", 0.6667, 0.1667, 0.4189], ["Si", 0.8333, 0.5, 0.4189], ["Si", 0.0, 0.8333, 0.4189], ["Si", 0.0, 0.3333, 0.4189], ["C", 1.0, 0.5, 0.4057], ["C", 0.1667, 0.8333, 0.4057], ["C", 0.0, 0.0, 0.4057], ["C", 0.1667, 0.3333, 0.4057], ["C", 0.3333, 0.6667, 0.4057], ["C", 0.3333, 0.1667, 0.4057], ["C", 0.5, 0.5, 0.4057], ["C", 0.6667, 0.8333, 0.4057], ["C", 0.5, 1.0, 0.4057], ["C", 0.6667, 0.3333, 0.4057], ["C", 0.8333, 0.6667, 0.4057], ["C", 0.8333, 0.1667, 0.4057], ["Si", 1.0, 0.5, 0.3658], ["Si", 0.1667, 0.8333, 0.3658], ["Si", 0.0, 0.0, 0.3658], ["Si", 0.1667, 0.3333, 0.3658], ["Si", 0.3333, 0.6667, 0.3658], ["Si", 0.3333, 0.1667, 0.3658], ["Si", 0.5, 0.5, 0.3658], ["Si", 0.6667, 0.8333, 0.3658], ["Si", 0.5, 1.0, 0.3658], ["Si", 0.6667, 0.3333, 0.3658], ["Si", 0.8333, 0.6667, 0.3658], ["Si", 0.8333, 0.1667, 0.3658], ["C", 0.1667, 0.6667, 0.3525], ["C", 0.3333, 0.0, 0.3525], ["C", 0.1667, 0.1667, 0.3525], ["C", 0.3333, 0.5, 0.3525], ["C", 0.5, 0.8333, 0.3525], ["C", 0.5, 0.3333, 0.3525], ["C", 0.6667, 0.6667, 0.3525], ["C", 0.8333, 0.0, 0.3525], ["C", 0.6667, 0.1667, 0.3525], ["C", 0.8333, 0.5, 0.3525], ["C", 0.0, 0.8333, 0.3525], ["C", 0.0, 0.3333, 0.3525], ["H", 0.1667, 0.6667, 0.3299], ["H", 0.3333, 0.0, 0.3299], ["H", 0.1667, 0.1667, 0.3299], ["H", 0.3333, 0.5, 0.3299], ["H", 0.5, 0.8333, 0.3299], ["H", 0.5, 0.3333, 0.3299], ["H", 0.6667, 0.6667, 0.3299], ["H", 0.8333, 0.0, 0.3299], ["H", 0.6667, 0.1667, 0.3299], ["H", 0.8333, 0.5, 0.3299], ["H", 0.0, 0.8333, 0.3299], ["H", 0.0, 0.3333, 0.3299], ["Si", 0.0048, 0.5008, 0.0016], ["Si", 0.1663, 0.8308, 0.0013], ["Si", 0.0075, 0.9994, 0.0001], ["Si", 0.1685, 0.332, 0.0002], ["Si", 0.3378, 0.673, 0.9997], ["Si", 0.3379, 0.1727, 0.0006], ["Si", 0.5048, 0.5086, 0.9969], ["Si", 0.6691, 0.8368, 0.0011], ["Si", 0.4994, 0.0031, 0.9995], ["Si", 0.673, 0.3359, 0.001], ["Si", 0.8361, 0.6669, 0.9993], ["Si", 0.8374, 0.1664, 0.998], ["C", 0.1701, 0.6676, 0.0141], ["C", 0.3329, 0.002, 0.013], ["C", 0.1709, 0.1687, 0.0139], ["C", 0.3361, 0.5026, 0.012], ["C", 0.5024, 0.8382, 0.0135], ["C", 0.5055, 0.3396, 0.0124], ["C", 0.6694, 0.6688, 0.0129], ["C", 0.8389, 0.0022, 0.0128], ["C", 0.6697, 0.167, 0.0127], ["C", 0.8375, 0.5017, 0.0137], ["C", 0.0011, 0.8317, 0.0138], ["C", 0.0019, 0.3324, 0.0133], ["Si", 0.1673, 0.6667, 0.0535], ["Si", 0.3333, 0.0004, 0.0531], ["Si", 0.1673, 0.167, 0.0534], ["Si", 0.3342, 0.5005, 0.0524], ["Si", 0.5002, 0.8342, 0.0531], ["Si", 0.5009, 0.3351, 0.0527], ["Si", 0.6668, 0.6665, 0.0527], ["Si", 0.8345, 0.0007, 0.0528], ["Si", 0.6674, 0.1664, 0.0528], ["Si", 0.8339, 0.5004, 0.0533], ["Si", 0.9997, 0.8329, 0.0533], ["Si", 0.0, 0.3327, 0.053], ["C", 0.1667, 0.5, 0.0663], ["C", 0.3333, 0.8333, 0.0663], ["C", 0.1667, 1.0, 0.0663], ["C", 0.3333, 0.3333, 0.0663], ["C", 0.5, 0.6667, 0.0663], ["C", 0.5, 0.1667, 0.0663], ["C", 0.6667, 0.5, 0.0663], ["C", 0.8333, 0.8333, 0.0663], ["C", 0.6667, 1.0, 0.0663], ["C", 0.8333, 0.3333, 0.0663], ["C", 0.0, 0.6667, 0.0663], ["C", 0.0, 0.1667, 0.0663], ["Si", 0.1667, 0.5, 0.1063], ["Si", 0.3333, 0.8333, 0.1063], ["Si", 0.1667, 1.0, 0.1063], ["Si", 0.3333, 0.3333, 0.1063], ["Si", 0.5, 0.6667, 0.1063], ["Si", 0.5, 0.1667, 0.1063], ["Si", 0.6667, 0.5, 0.1063], ["Si", 0.8333, 0.8333, 0.1063], ["Si", 0.6667, 1.0, 0.1063], ["Si", 0.8333, 0.3333, 0.1063], ["Si", 0.0, 0.6667, 0.1063], ["Si", 0.0, 0.1667, 0.1063], ["C", 0.1667, 0.6667, 0.1196], ["C", 0.3333, 0.0, 0.1196], ["C", 0.1667, 0.1667, 0.1196], ["C", 0.3333, 0.5, 0.1196], ["C", 0.5, 0.8333, 0.1196], ["C", 0.5, 0.3333, 0.1196], ["C", 0.6667, 0.6667, 0.1196], ["C", 0.8333, 0.0, 0.1196], ["C", 0.6667, 0.1667, 0.1196], ["C", 0.8333, 0.5, 0.1196], ["C", 0.0, 0.8333, 0.1196], ["C", 0.0, 0.3333, 0.1196], ["Si", 0.1667, 0.6667, 0.1594], ["Si", 0.3333, 0.0, 0.1594], ["Si", 0.1667, 0.1667, 0.1594], ["Si", 0.3333, 0.5, 0.1594], ["Si", 0.5, 0.8333, 0.1594], ["Si", 0.5, 0.3333, 0.1594], ["Si", 0.6667, 0.6667, 0.1594], ["Si", 0.8333, 0.0, 0.1594], ["Si", 0.6667, 0.1667, 0.1594], ["Si", 0.8333, 0.5, 0.1594], ["Si", 0.0, 0.8333, 0.1594], ["Si", 0.0, 0.3333, 0.1594], ["C", 1.0, 0.5, 0.1726], ["C", 0.1667, 0.8333, 0.1726], ["C", 0.0, 0.0, 0.1726], ["C", 0.1667, 0.3333, 0.1726], ["C", 0.3333, 0.6667, 0.1726], ["C", 0.3333, 0.1667, 0.1726], ["C", 0.5, 0.5, 0.1726], ["C", 0.6667, 0.8333, 0.1726], ["C", 0.5, 1.0, 0.1726], ["C", 0.6667, 0.3333, 0.1726], ["C", 0.8333, 0.6667, 0.1726], ["C", 0.8333, 0.1667, 0.1726], ["Si", 1.0, 0.5, 0.2125], ["Si", 0.1667, 0.8333, 0.2125], ["Si", 0.0, 0.0, 0.2125], ["Si", 0.1667, 0.3333, 0.2125], ["Si", 0.3333, 0.6667, 0.2125], ["Si", 0.3333, 0.1667, 0.2125], ["Si", 0.5, 0.5, 0.2125], ["Si", 0.6667, 0.8333, 0.2125], ["Si", 0.5, 1.0, 0.2125], ["Si", 0.6667, 0.3333, 0.2125], ["Si", 0.8333, 0.6667, 0.2125], ["Si", 0.8333, 0.1667, 0.2125], ["C", 0.1667, 0.6667, 0.2258], ["C", 0.3333, 0.0, 0.2258], ["C", 0.1667, 0.1667, 0.2258], ["C", 0.3333, 0.5, 0.2258], ["C", 0.5, 0.8333, 0.2258], ["C", 0.5, 0.3333, 0.2258], ["C", 0.6667, 0.6667, 0.2258], ["C", 0.8333, 0.0, 0.2258], ["C", 0.6667, 0.1667, 0.2258], ["C", 0.8333, 0.5, 0.2258], ["C", 0.0, 0.8333, 0.2258], ["C", 0.0, 0.3333, 0.2258], ["H", 0.1667, 0.6667, 0.2484], ["H", 0.3333, 0.0, 0.2484], ["H", 0.1667, 0.1667, 0.2484], ["H", 0.3333, 0.5, 0.2484], ["H", 0.5, 0.8333, 0.2484], ["H", 0.5, 0.3333, 0.2484], ["H", 0.6667, 0.6667, 0.2484], ["H", 0.8333, 0.0, 0.2484], ["H", 0.6667, 0.1667, 0.2484], ["H", 0.8333, 0.5, 0.2484], ["H", 0.0, 0.8333, 0.2484], ["H", 0.0, 0.3333, 0.2484], ["La", 0.7798, 0.5097, 0.715], ["O", 0.8287, 0.687, 0.6134], ["O", 0.3959, 0.1532, 0.8507], ["Sc", 0.1162, 0.2755, 0.8137], ["O", 0.5529, 0.5212, 0.8534], ["La", 0.1619, 0.6933, 0.8771], ["O", 0.3518, 0.1871, 0.9656], ["O", 0.1597, 0.8165, 0.9665], ["O", 0.4123, 0.9331, 0.8963], ["O", 0.5873, 0.0671, 0.7906], ["O", 0.3813, 0.8193, 0.7528], ["O", 0.7221, 0.6732, 0.8991], ["Sc", 0.6899, 0.4982, 0.8784], ["O", 0.306, 0.5768, 0.8853], ["La", 0.9932, 0.2981, 0.7133], ["O", 0.5098, 0.216, 0.6666], ["O", 0.9608, 0.7447, 0.7301], ["Sc", 0.5452, 0.2033, 0.8149], ["O", 0.0675, 0.2829, 0.9064], ["O", 0.1224, 0.1612, 0.8476], ["O", 0.0763, 0.9354, 0.661], ["La", 0.9776, 0.6671, 0.6485], ["O", 0.6475, 0.3367, 0.6145], ["O", 0.0094, 0.5025, 0.9666], ["O", 0.1674, 0.1007, 0.9084], ["O", 0.1596, 0.3179, 0.9655], ["La", 0.3016, 0.6772, 0.7938], ["La", 0.9219, 0.5398, 0.8098], ["La", 0.9013, 0.3019, 0.875], ["N", 0.9839, 0.4812, 0.6192], ["La", 0.4702, 0.5694, 0.7089], ["Sc", 0.5209, 0.3497, 0.9455], ["La", 0.1902, 0.998, 0.8238], ["N", 0.0098, 0.2253, 0.6696], ["O", 0.5094, 0.5083, 0.6113], ["La", 0.2922, 0.301, 0.8799], ["N", 0.9228, 0.4491, 0.6891], ["La", 0.1816, 0.4783, 0.6529], ["N", 0.7783, 0.6464, 0.6795], ["La", 0.5483, 0.7272, 0.87], ["O", 0.0041, 0.5101, 0.9135], ["O", 0.4979, 0.9957, 0.6144], ["La", 0.6379, 0.6954, 0.6456], ["O", 0.6625, 0.8369, 0.9667], ["La", 0.9148, 0.8947, 0.6955], ["N", 0.2905, 0.056, 0.7301], ["La", 0.5938, 0.5837, 0.8026], ["La", 0.2771, 0.9935, 0.9336], ["O", 0.2145, 0.735, 0.6733], ["N", 0.515, 0.52, 0.9598], ["O", 0.9555, 0.3065, 0.8231], ["O", 0.2266, 0.5037, 0.7156], ["La", 0.2739, 0.2229, 0.7571], ["La", 0.7321, 0.0218, 0.8184], ["Sc", 0.7079, 0.7092, 0.9431], ["La", 0.6336, 0.9838, 0.9325], ["O", 0.8494, 0.1532, 0.6124], ["O", 0.6815, 0.3391, 0.9657], ["La", 0.9219, 0.8678, 0.7663], ["La", 0.9468, 0.9236, 0.8855], ["O", 0.9029, 0.042, 0.7349], ["O", 0.8386, 0.949, 0.9216], ["N", 0.8407, 0.6633, 0.9631], ["Sc", 0.0105, 0.1377, 0.9406], ["O", 0.6585, 0.1594, 0.8466], ["O", 0.5338, 0.7636, 0.8233], ["N", 0.1827, 0.3491, 0.6152], ["Sc", 0.4707, 0.196, 0.7079], ["O", 0.0768, 0.8025, 0.9074], ["N", 0.3548, 0.1179, 0.7905], ["O", 0.6764, 0.8527, 0.6113], ["N", 0.6298, 0.8116, 0.6947], ["O", 0.1789, 0.7525, 0.8295], ["O", 0.1627, 0.8233, 0.6128], ["Sc", 0.0016, 0.6651, 0.9419], ["O", 0.0848, 0.5886, 0.7726], ["Sc", 0.8395, 0.3347, 0.9415], ["O", 0.0654, 0.0977, 0.7911], ["La", 0.7888, 0.2731, 0.6451], ["O", 0.6678, 0.409, 0.8032], ["N", 0.7135, 0.2139, 0.9073], ["La", 0.3281, 0.9691, 0.6477], ["O", 0.8695, 0.7334, 0.8071], ["O", 0.7655, 0.9494, 0.8618], ["O", 0.0334, 0.0041, 0.9664], ["La", 0.1714, 0.7035, 0.7205], ["La", 0.6442, 0.9353, 0.7337], ["O", 0.3017, 0.443, 0.7973], ["Sc", 0.4287, 0.0281, 0.7593], ["N", 0.8424, 0.1676, 0.9615], ["La", 0.0523, 0.1128, 0.6318], ["O", 0.4975, 0.3762, 0.7288], ["O", 0.5926, 0.1344, 0.7288], ["O", 0.6702, 0.76, 0.7656], ["N", 0.3138, 0.1561, 0.617], ["O", 0.4874, 0.0067, 0.9651], ["La", 0.2236, 0.5073, 0.9345], ["O", 0.4194, 0.4743, 0.6652], ["Sc", 0.4649, 0.3344, 0.6368], ["Sc", 0.5319, 0.135, 0.8801], ["O", 0.5145, 0.3262, 0.9017], ["O", 0.3374, 0.6834, 0.9656], ["O", 0.8751, 0.519, 0.861]]}, "structure_after_r2scan": {"lattice_angstrom": [[9.228, 5.328, 0.0], [-9.228, 5.328, 0.0], [0.0, 0.0, 47.387]], "sites_fractional": [["Si", 0.9911, 0.4902, 0.583], ["Si", 0.1681, 0.8323, 0.5785], ["Si", 0.9987, 0.9979, 0.569], ["Si", 0.1662, 0.3391, 0.5804], ["Si", 0.3321, 0.6667, 0.5708], ["Si", 0.328, 0.1622, 0.5811], ["Si", 0.5017, 0.5016, 0.5777], ["Si", 0.6666, 0.833, 0.5784], ["Si", 0.4998, 0.0022, 0.5805], ["Si", 0.6611, 0.3354, 0.5799], ["Si", 0.8283, 0.6675, 0.5793], ["Si", 0.8359, 0.1665, 0.5785], ["C", 0.1615, 0.6615, 0.566], ["C", 0.3329, 0.9995, 0.5657], ["C", 0.1653, 0.1683, 0.5654], ["C", 0.3339, 0.5005, 0.5647], ["C", 0.4999, 0.8354, 0.5653], ["C", 0.4944, 0.3307, 0.5654], ["C", 0.6655, 0.6678, 0.5643], ["C", 0.831, 0.9984, 0.5638], ["C", 0.667, 0.1682, 0.5665], ["C", 0.8309, 0.5007, 0.5666], ["C", 0.9999, 0.8305, 0.5647], ["C", 0.9995, 0.3337, 0.5654], ["Si", 0.1649, 0.665, 0.5252], ["Si", 0.3341, 0.0008, 0.5259], ["Si", 0.167, 0.1677, 0.5249], ["Si", 0.3331, 0.4995, 0.5246], ["Si", 0.5001, 0.834, 0.5248], ["Si", 0.4995, 0.3323, 0.5258], ["Si", 0.6665, 0.6661, 0.5252], ["Si", 0.8326, 0.9999, 0.5241], ["Si", 0.6667, 0.168, 0.5262], ["Si", 0.8323, 0.4991, 0.5265], ["Si", 0.0, 0.8321, 0.5244], ["Si", 0.9995, 0.334, 0.526], ["C", 0.1667, 0.5, 0.512], ["C", 0.3333, 0.8333, 0.512], ["C", 0.1667, 1.0, 0.512], ["C", 0.3333, 0.3333, 0.512], ["C", 0.5, 0.6667, 0.512], ["C", 0.5, 0.1667, 0.512], ["C", 0.6667, 0.5, 0.512], ["C", 0.8333, 0.8333, 0.512], ["C", 0.6667, 1.0, 0.512], ["C", 0.8333, 0.3333, 0.512], ["C", 0.0, 0.6667, 0.512], ["C", 0.0, 0.1667, 0.512], ["Si", 0.1667, 0.5, 0.472], ["Si", 0.3333, 0.8333, 0.472], ["Si", 0.1667, 1.0, 0.472], ["Si", 0.3333, 0.3333, 0.472], ["Si", 0.5, 0.6667, 0.472], ["Si", 0.5, 0.1667, 0.472], ["Si", 0.6667, 0.5, 0.472], ["Si", 0.8333, 0.8333, 0.472], ["Si", 0.6667, 1.0, 0.472], ["Si", 0.8333, 0.3333, 0.472], ["Si", 0.0, 0.6667, 0.472], ["Si", 0.0, 0.1667, 0.472], ["C", 0.1667, 0.6667, 0.4587], ["C", 0.3333, 0.0, 0.4587], ["C", 0.1667, 0.1667, 0.4587], ["C", 0.3333, 0.5, 0.4587], ["C", 0.5, 0.8333, 0.4587], ["C", 0.5, 0.3333, 0.4587], ["C", 0.6667, 0.6667, 0.4587], ["C", 0.8333, 0.0, 0.4587], ["C", 0.6667, 0.1667, 0.4587], ["C", 0.8333, 0.5, 0.4587], ["C", 0.0, 0.8333, 0.4587], ["C", 0.0, 0.3333, 0.4587], ["Si", 0.1667, 0.6667, 0.4189], ["Si", 0.3333, 0.0, 0.4189], ["Si", 0.1667, 0.1667, 0.4189], ["Si", 0.3333, 0.5, 0.4189], ["Si", 0.5, 0.8333, 0.4189], ["Si", 0.5, 0.3333, 0.4189], ["Si", 0.6667, 0.6667, 0.4189], ["Si", 0.8333, 0.0, 0.4189], ["Si", 0.6667, 0.1667, 0.4189], ["Si", 0.8333, 0.5, 0.4189], ["Si", 0.0, 0.8333, 0.4189], ["Si", 0.0, 0.3333, 0.4189], ["C", 1.0, 0.5, 0.4057], ["C", 0.1667, 0.8333, 0.4057], ["C", 0.0, 0.0, 0.4057], ["C", 0.1667, 0.3333, 0.4057], ["C", 0.3333, 0.6667, 0.4057], ["C", 0.3333, 0.1667, 0.4057], ["C", 0.5, 0.5, 0.4057], ["C", 0.6667, 0.8333, 0.4057], ["C", 0.5, 1.0, 0.4057], ["C", 0.6667, 0.3333, 0.4057], ["C", 0.8333, 0.6667, 0.4057], ["C", 0.8333, 0.1667, 0.4057], ["Si", 1.0, 0.5, 0.3658], ["Si", 0.1667, 0.8333, 0.3658], ["Si", 0.0, 0.0, 0.3658], ["Si", 0.1667, 0.3333, 0.3658], ["Si", 0.3333, 0.6667, 0.3658], ["Si", 0.3333, 0.1667, 0.3658], ["Si", 0.5, 0.5, 0.3658], ["Si", 0.6667, 0.8333, 0.3658], ["Si", 0.5, 1.0, 0.3658], ["Si", 0.6667, 0.3333, 0.3658], ["Si", 0.8333, 0.6667, 0.3658], ["Si", 0.8333, 0.1667, 0.3658], ["C", 0.1667, 0.6667, 0.3525], ["C", 0.3333, 0.0, 0.3525], ["C", 0.1667, 0.1667, 0.3525], ["C", 0.3333, 0.5, 0.3525], ["C", 0.5, 0.8333, 0.3525], ["C", 0.5, 0.3333, 0.3525], ["C", 0.6667, 0.6667, 0.3525], ["C", 0.8333, 0.0, 0.3525], ["C", 0.6667, 0.1667, 0.3525], ["C", 0.8333, 0.5, 0.3525], ["C", 0.0, 0.8333, 0.3525], ["C", 0.0, 0.3333, 0.3525], ["H", 0.1667, 0.6667, 0.3299], ["H", 0.3333, 0.0, 0.3299], ["H", 0.1667, 0.1667, 0.3299], ["H", 0.3333, 0.5, 0.3299], ["H", 0.5, 0.8333, 0.3299], ["H", 0.5, 0.3333, 0.3299], ["H", 0.6667, 0.6667, 0.3299], ["H", 0.8333, 0.0, 0.3299], ["H", 0.6667, 0.1667, 0.3299], ["H", 0.8333, 0.5, 0.3299], ["H", 0.0, 0.8333, 0.3299], ["H", 0.0, 0.3333, 0.3299], ["Si", 0.0026, 0.4988, 0.0017], ["Si", 0.1638, 0.8286, 0.0015], ["Si", 0.0056, 0.9975, 0.0003], ["Si", 0.1654, 0.3291, 0.0004], ["Si", 0.3359, 0.6716, 0.9995], ["Si", 0.3354, 0.1702, 0.0007], ["Si", 0.5015, 0.5059, 0.9969], ["Si", 0.6669, 0.8347, 0.0012], ["Si", 0.497, 0.0014, 0.9998], ["Si", 0.671, 0.3338, 0.0011], ["Si", 0.8338, 0.6651, 0.9994], ["Si", 0.8342, 0.1638, 0.9983], ["C", 0.1683, 0.6658, 0.0141], ["C", 0.3306, 0.9999, 0.0131], ["C", 0.169, 0.1668, 0.014], ["C", 0.3335, 0.5006, 0.0117], ["C", 0.5006, 0.8365, 0.0135], ["C", 0.5036, 0.3376, 0.0123], ["C", 0.6669, 0.6668, 0.0128], ["C", 0.837, 0.0, 0.0128], ["C", 0.6674, 0.1653, 0.0128], ["C", 0.8356, 0.5, 0.0137], ["C", 0.9993, 0.8301, 0.0139], ["C", 0.9997, 0.3306, 0.0133], ["Si", 0.167, 0.6663, 0.0535], ["Si", 0.3326, 0.9999, 0.0531], ["Si", 0.167, 0.1666, 0.0534], ["Si", 0.3337, 0.5002, 0.0524], ["Si", 0.4999, 0.8339, 0.0531], ["Si", 0.5007, 0.3348, 0.0527], ["Si", 0.6664, 0.6661, 0.0527], ["Si", 0.8342, 0.0003, 0.0528], ["Si", 0.6671, 0.166, 0.0528], ["Si", 0.8337, 0.5002, 0.0533], ["Si", 0.9993, 0.8325, 0.0533], ["Si", 0.9995, 0.3323, 0.053], ["C", 0.1667, 0.5, 0.0663], ["C", 0.3333, 0.8333, 0.0663], ["C", 0.1667, 1.0, 0.0663], ["C", 0.3333, 0.3333, 0.0663], ["C", 0.5, 0.6667, 0.0663], ["C", 0.5, 0.1667, 0.0663], ["C", 0.6667, 0.5, 0.0663], ["C", 0.8333, 0.8333, 0.0663], ["C", 0.6667, 1.0, 0.0663], ["C", 0.8333, 0.3333, 0.0663], ["C", 0.0, 0.6667, 0.0663], ["C", 0.0, 0.1667, 0.0663], ["Si", 0.1667, 0.5, 0.1063], ["Si", 0.3333, 0.8333, 0.1063], ["Si", 0.1667, 1.0, 0.1063], ["Si", 0.3333, 0.3333, 0.1063], ["Si", 0.5, 0.6667, 0.1063], ["Si", 0.5, 0.1667, 0.1063], ["Si", 0.6667, 0.5, 0.1063], ["Si", 0.8333, 0.8333, 0.1063], ["Si", 0.6667, 1.0, 0.1063], ["Si", 0.8333, 0.3333, 0.1063], ["Si", 0.0, 0.6667, 0.1063], ["Si", 0.0, 0.1667, 0.1063], ["C", 0.1667, 0.6667, 0.1196], ["C", 0.3333, 0.0, 0.1196], ["C", 0.1667, 0.1667, 0.1196], ["C", 0.3333, 0.5, 0.1196], ["C", 0.5, 0.8333, 0.1196], ["C", 0.5, 0.3333, 0.1196], ["C", 0.6667, 0.6667, 0.1196], ["C", 0.8333, 0.0, 0.1196], ["C", 0.6667, 0.1667, 0.1196], ["C", 0.8333, 0.5, 0.1196], ["C", 0.0, 0.8333, 0.1196], ["C", 0.0, 0.3333, 0.1196], ["Si", 0.1667, 0.6667, 0.1594], ["Si", 0.3333, 0.0, 0.1594], ["Si", 0.1667, 0.1667, 0.1594], ["Si", 0.3333, 0.5, 0.1594], ["Si", 0.5, 0.8333, 0.1594], ["Si", 0.5, 0.3333, 0.1594], ["Si", 0.6667, 0.6667, 0.1594], ["Si", 0.8333, 0.0, 0.1594], ["Si", 0.6667, 0.1667, 0.1594], ["Si", 0.8333, 0.5, 0.1594], ["Si", 0.0, 0.8333, 0.1594], ["Si", 0.0, 0.3333, 0.1594], ["C", 1.0, 0.5, 0.1726], ["C", 0.1667, 0.8333, 0.1726], ["C", 0.0, 0.0, 0.1726], ["C", 0.1667, 0.3333, 0.1726], ["C", 0.3333, 0.6667, 0.1726], ["C", 0.3333, 0.1667, 0.1726], ["C", 0.5, 0.5, 0.1726], ["C", 0.6667, 0.8333, 0.1726], ["C", 0.5, 1.0, 0.1726], ["C", 0.6667, 0.3333, 0.1726], ["C", 0.8333, 0.6667, 0.1726], ["C", 0.8333, 0.1667, 0.1726], ["Si", 1.0, 0.5, 0.2125], ["Si", 0.1667, 0.8333, 0.2125], ["Si", 0.0, 0.0, 0.2125], ["Si", 0.1667, 0.3333, 0.2125], ["Si", 0.3333, 0.6667, 0.2125], ["Si", 0.3333, 0.1667, 0.2125], ["Si", 0.5, 0.5, 0.2125], ["Si", 0.6667, 0.8333, 0.2125], ["Si", 0.5, 1.0, 0.2125], ["Si", 0.6667, 0.3333, 0.2125], ["Si", 0.8333, 0.6667, 0.2125], ["Si", 0.8333, 0.1667, 0.2125], ["C", 0.1667, 0.6667, 0.2258], ["C", 0.3333, 0.0, 0.2258], ["C", 0.1667, 0.1667, 0.2258], ["C", 0.3333, 0.5, 0.2258], ["C", 0.5, 0.8333, 0.2258], ["C", 0.5, 0.3333, 0.2258], ["C", 0.6667, 0.6667, 0.2258], ["C", 0.8333, 0.0, 0.2258], ["C", 0.6667, 0.1667, 0.2258], ["C", 0.8333, 0.5, 0.2258], ["C", 0.0, 0.8333, 0.2258], ["C", 0.0, 0.3333, 0.2258], ["H", 0.1667, 0.6667, 0.2484], ["H", 0.3333, 0.0, 0.2484], ["H", 0.1667, 0.1667, 0.2484], ["H", 0.3333, 0.5, 0.2484], ["H", 0.5, 0.8333, 0.2484], ["H", 0.5, 0.3333, 0.2484], ["H", 0.6667, 0.6667, 0.2484], ["H", 0.8333, 0.0, 0.2484], ["H", 0.6667, 0.1667, 0.2484], ["H", 0.8333, 0.5, 0.2484], ["H", 0.0, 0.8333, 0.2484], ["H", 0.0, 0.3333, 0.2484], ["La", 0.76, 0.5003, 0.712], ["O", 0.8283, 0.6893, 0.613], ["O", 0.3788, 0.1358, 0.8502], ["Sc", 0.098, 0.258, 0.8132], ["O", 0.5377, 0.5037, 0.8536], ["La", 0.1517, 0.6826, 0.8776], ["O", 0.3485, 0.1846, 0.9657], ["O", 0.1536, 0.8107, 0.9666], ["O", 0.4041, 0.9277, 0.8979], ["O", 0.5655, 0.0464, 0.7908], ["O", 0.3664, 0.8022, 0.7521], ["O", 0.7123, 0.6588, 0.8993], ["Sc", 0.6773, 0.4836, 0.8785], ["O", 0.2982, 0.5669, 0.8857], ["La", 0.9718, 0.2849, 0.7128], ["O", 0.5022, 0.2126, 0.6668], ["O", 0.946, 0.7266, 0.7304], ["Sc", 0.5229, 0.1816, 0.8149], ["O", 0.0557, 0.2759, 0.9073], ["O", 0.1108, 0.1566, 0.848], ["O", 0.0775, 0.9345, 0.66], ["La", 0.9734, 0.6604, 0.6466], ["O", 0.6434, 0.3367, 0.6144], ["O", 0.0047, 0.4981, 0.9666], ["O", 0.1565, 0.094, 0.9084], ["O", 0.1533, 0.3111, 0.9656], ["La", 0.2832, 0.6616, 0.7936], ["La", 0.8997, 0.5164, 0.8102], ["La", 0.8895, 0.2887, 0.8751], ["N", 0.9778, 0.4746, 0.6187], ["La", 0.4484, 0.5556, 0.7115], ["Sc", 0.5178, 0.3446, 0.9456], ["La", 0.1718, 0.9841, 0.8243], ["N", 0.0064, 0.2128, 0.6706], ["O", 0.5066, 0.5075, 0.6118], ["La", 0.281, 0.295, 0.8804], ["N", 0.8964, 0.4275, 0.6879], ["La", 0.1746, 0.47, 0.6535], ["N", 0.7848, 0.6512, 0.6779], ["La", 0.5391, 0.7128, 0.8695], ["O", 0.9986, 0.5059, 0.9133], ["O", 0.4986, 0.9985, 0.6145], ["La", 0.6307, 0.6926, 0.6472], ["O", 0.6589, 0.8324, 0.9668], ["La", 0.9272, 0.8921, 0.6959], ["N", 0.2725, 0.0317, 0.7283], ["La", 0.5669, 0.5553, 0.802], ["La", 0.2672, 0.9896, 0.9343], ["O", 0.2045, 0.7267, 0.6725], ["N", 0.51, 0.5143, 0.9597], ["O", 0.939, 0.2917, 0.8227], ["O", 0.2032, 0.4906, 0.7139], ["La", 0.2405, 0.1899, 0.7553], ["La", 0.7173, 0.0095, 0.8185], ["Sc", 0.7014, 0.7038, 0.943], ["La", 0.6229, 0.9766, 0.9331], ["O", 0.8458, 0.15, 0.6122], ["O", 0.679, 0.3361, 0.9658], ["La", 0.894, 0.8382, 0.7671], ["La", 0.938, 0.9166, 0.8859], ["O", 0.8966, 0.0274, 0.7349], ["O", 0.8281, 0.9406, 0.9216], ["N", 0.8354, 0.6597, 0.963], ["Sc", 0.0019, 0.1312, 0.941], ["O", 0.6419, 0.1447, 0.8466], ["O", 0.5206, 0.7473, 0.8227], ["N", 0.18, 0.3448, 0.6155], ["Sc", 0.4567, 0.1817, 0.7082], ["O", 0.0683, 0.7959, 0.9072], ["N", 0.3292, 0.0945, 0.7895], ["O", 0.6739, 0.8487, 0.6118], ["N", 0.6066, 0.7915, 0.6955], ["O", 0.1583, 0.7326, 0.8295], ["O", 0.1613, 0.8188, 0.6123], ["Sc", 0.996, 0.6603, 0.9422], ["O", 0.0675, 0.5731, 0.7729], ["Sc", 0.8344, 0.3293, 0.9417], ["O", 0.0385, 0.0732, 0.7923], ["La", 0.7753, 0.2643, 0.6442], ["O", 0.6453, 0.3848, 0.8026], ["N", 0.7038, 0.2087, 0.9074], ["La", 0.3217, 0.9673, 0.6469], ["O", 0.8349, 0.702, 0.8069], ["O", 0.7546, 0.9384, 0.8615], ["O", 0.0294, 1.0, 0.9664], ["La", 0.1595, 0.6967, 0.72], ["La", 0.6353, 0.9208, 0.7332], ["O", 0.2815, 0.4247, 0.7966], ["Sc", 0.4147, 0.0108, 0.7588], ["N", 0.836, 0.1621, 0.9615], ["La", 0.0425, 0.1056, 0.6315], ["O", 0.4692, 0.3517, 0.7293], ["O", 0.5762, 0.1172, 0.7289], ["O", 0.6443, 0.7239, 0.7623], ["N", 0.3087, 0.1524, 0.6167], ["O", 0.4839, 0.0061, 0.9653], ["La", 0.2166, 0.5013, 0.9357], ["O", 0.4174, 0.4704, 0.6665], ["Sc", 0.4578, 0.3314, 0.6369], ["Sc", 0.5192, 0.1255, 0.8806], ["O", 0.5016, 0.3129, 0.9017], ["O", 0.3359, 0.6823, 0.9652], ["O", 0.8602, 0.5002, 0.8609]]}, "definitions": "The barrier for holes is the channel's valence edge less the insulator's, and that for electrons is the insulator's conduction edge less the channel's. By our own rule, the glass's valence edge passes over one filled level for every 20 anions, which in oxides usually puts it 0.2 to 0.7 eV under the highest, and with nitrogen can put it further. Its conduction edge passes over up to as many empty levels that are spread over fewer than ten atoms.", "run_times": ["r²SCAN and HSE06 on the channel's crystal (8 atoms): 8 s on 16 vCPUs (Intel Xeon).", "melt, quench and vibrations of the glass with PET-MAD, 6 runs (95 atoms): 594 to 1,835 s each on 4 vCPUs (AMD EPYC, Intel Xeon).", "r²SCAN relaxation of the glass in the DFT code, 6 runs (95 atoms): 384 to 1,148 s each on 16 vCPUs (Intel Xeon).", "levels of the glass in the DFT code, once with HSE06 and twice with dielectric-dependent PBE0, 6 runs (95 atoms): 436 to 797 s each on 16 vCPUs (Intel Xeon).", "melt and quench of the insulator on the channel with PET-MAD, 10 runs (271 atoms): 497 to 1,590 s each on 16 vCPUs (AMD EPYC, Intel Xeon).", "r²SCAN relaxation of the stack in the DFT code, 10 runs (367 atoms): 360 to 826 s each on 16 vCPUs (Intel Xeon)."]}